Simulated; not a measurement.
{"formula": "PbAu2Cl8", "space_group": "I422", "property": "refractive index and optical absorption", "method": {"name": "r²SCAN+rVV10 by independent particles, moved to HSE06's gap, without excitons, local fields, phonons or spin–orbit coupling", "program": "dft", "known_error": "In our tests on 54 crystals with direct gaps over 1.2 eV, it missed the refractive index measured below the gap by 3% on average, while Abbe numbers were about a quarter too high, and absorption near the edge was often only half the measured."}, "notes": ["If p, d or f levels of Pb and Au form a band edge, spin–orbit coupling mixes them, which can brighten a weak or forbidden transition, though not one that parity forbids, and can shrink the spread between polarisations.", "The onsets share the error of HSE06's gap. In our one test on a compound with trivalent Cu, Ag or Au, the mixed-valent AgO, HSE06's gap was a few tenths of an eV narrower than the measured one, though it often overstates other metals' gaps between d levels.", "In our tests on five halides of Tl or Pb, HSE06's gap with the coupling was 0.4 to 1.0 eV narrower than the measured one.", "Coordinates of k are in the reciprocal axes of the conventional cell.", "The remaining notes are on the crystal's structure and ground state.", "In our tests on compounds of Rh, Ir, Pd, Pt or Au with oxygen or a halogen, the gap in r²SCAN+rVV10 was typically 30 to 50% narrower than HSE06's, which may itself be too wide."], "values": {"refractive_index_at_long_wavelengths": 2.18, "electronic_permittivity": 4.76, "refractive_index_at_589_nm": 2.36, "refractive_index_at_589_nm_by_polarisation": {"across c": 2.28, "along c": 2.51}, "birefringence_at_long_wavelengths": 0.188, "birefringence_at_589_nm": 0.237, "abbe_number": null, "onset_of_direct_absorption_at_1_per_μm_eV": 2.58, "onset_above_band_gap_eV": 0.35, "onset_of_direct_absorption_at_10_per_μm_eV": 2.87, "direct_absorption_at_589_nm_per_μm": 0, "efficiency_of_an_ideal_solar_cell_0.5_μm_thick_by_direct_absorption_percent": 9.7}, "structure": {"cell": {"a": 6.87, "c": 12.326}, "sites": [["Pb", "2a", 0, 0, 0], ["Au", "4d", 0, 0.5, 0.25], ["Cl", "16k", 0.1639, 0.3236, 0.6199]], "relaxed_in": "r²SCAN+rVV10", "starting_structure": "a calculated one from the Open Quantum Materials Database"}, "ground_state": {"method": "r²SCAN+rVV10", "program": "dft", "energy_above_hull_meV_per_atom": 0, "magnetic_order": "none"}, "notes_on_the_results": {"notes": ["Every transition is moved up by 0.86 eV, which makes the least direct gap 2.45 eV, as in HSE06. The band gap in HSE06 is 2.23 eV, and without phonons nothing is absorbed between the two.", "The transition across r²SCAN+rVV10's least direct gap, at the zone-boundary point k = (0.5, 0.5, 0), is forbidden or nearly so: its Kane energy 2|p|²/m is under 0.01 eV. The first transition at that point whose mean Kane energy is 1 eV or more lies 2.33 eV higher.", "Some polarisation reaches 1 per μm at 2.55 eV, and at 2.66 eV all of them do, a spread of 0.11 eV. By axis, it is first reached at 2.55 eV across c and 2.66 eV along c.", "Up to 9 eV, the mean ε₂, smoothed by 0.1 eV, has peaks of 3.6 at 3.5 eV, 6.2 at 5.1 eV and 6.9 at 6.5 eV.", "The mean index rises by 0.2499 from 656 to 486 nm, for an Abbe number of 5.4, which doesn't count, since the crystal absorbs at or near those wavelengths.", "Sunlight (AM1.5G) offers 10.1 mA/cm² above the band gap of 2.23 eV, of which a film 500 nm thick on a mirror, with no reflection at its front, absorbs 5.5 by direct transitions. With only the radiative loss of a perfect absorber with that gap, a film's efficiency would be 9.7%.", "In hindsight, the test on AgO probably shows no error of HSE06's."]}, "run_times": {"this_property": ["HSE06 single point with band energies (11 atoms, 75 k-points, bands at 6 k-points): 59 s on 16 vCPUs (Intel Xeon).", "r²SCAN+rVV10 single point with independent-particle optics (11 atoms, 75 k-points, 107 bands, k·p interpolation between the k-points): 37 s on 4 vCPUs (Intel Xeon).", "r²SCAN+rVV10 single point with independent-particle optics (11 atoms, 75 k-points, 1 k-point for the optics, 21 empty bands): 36 s on 4 vCPUs (Intel Xeon).", "Together these used 21 vCPU-minutes."]}}